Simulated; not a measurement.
{"material": "amorphous SiO₂/largely crystalline HfO₂ with an oxide layer of 75% Sr and 25% Te", "family": "dipole layers between amorphous silica and largely crystalline hafnia", "design": {"dopant": "Te", "codopant": "Sr", "share": 75}, "added_cations_1e14_per_cm2": {"Sr": 5.44, "Te": 1.81}, "method": "Learned potentials made this structure. NEP89 quenched the two films, and PET-MAD relaxed them, and then, with every mass set to 25 u, melted the middle of the stack at 5000 K, held it at 3200 K for 4.5 ps, cooled it to 1400 K in 9 ps and then to 100 K, and relaxed it. r²SCAN at 500 eV (PAW, Γ point, dipole correction) then relaxed it for up to 12 steps, towards 0.12 eV/Å. Atoms tagged 0 stayed where the potentials put them, and those tagged 2 moved as one body. The undoped stacks' and crystalline oxides' values were calculated beforehand in the DFT code, with the same PAW files. A threshold shift is the vacuum step of a blank, which is the same stack with a layer of HfO₂, less this stack's.", "check_against_measurements": "This method missed its check: for six elements, differences between mean shifts were 0.32 V off, where 0.25 was allowed and predicting no change gives 0.44. That supports a large change's direction, and not its size. The other quantities are unchecked. Measured with Sr alone, in other stacks: the most negative of five caps of unknown dose (Kirsch et al., Applied Physics Letters, 2008), whose shifts were 0.25 to 0.6 V in size (Sivasubramani et al., VLSI Symposium 2007). No measured shift was compared for Te.", "limits": "There is no silicon channel, gate metal or fixed charge, and the layer was put at the interface by hand. The potentials have no explicit long-range electrostatics. PET-MAD's energies favour large dipoles more than r²SCAN's do, so it probably exaggerates differences between layers. The slab's free faces can set its gap. The melt's height is fixed by an assumed volume for each oxide, which the added thickness mostly repeats.", "note": "This is one small glass. Its step scatters from glass to glass by 0.6 to 1.2 V, depending on the layer, so only the mean of many is a prediction. A state's shares are as the DFT code divides it among the atoms, and another division would give other shares.", "zero_of_the_shifts": "The blank only adds HfO₂ to HfO₂, which should shift nothing, yet its vacuum step lies 0.26 ± 0.05 V from that of the stack with no layer, for an unknown cause. So the zero of these shifts is unsure by about that much, and those from the blank were mostly more negative than the measured ones.", "threshold_shift_of_all_cells_V": {"mean": -1.175, "standard_error": 0.09, "cells": 128, "mean_from_the_stack_with_no_layer": -0.911}, "r2SCAN": {"vacuum_step_hafnia_less_silica_eV": -0.117, "slab_gap_eV": 3.301, "highest_filled_state_shares": {"O": 0.95, "Si": 0.0, "Hf": 0.05, "Sr": 0.0, "Te": 0.0}, "lowest_empty_state_shares": {"O": 0.47, "Si": 0.0, "Hf": 0.07, "Sr": 0.03, "Te": 0.42}, "threshold_shift_V": -0.65, "largest_force_left_eV_per_angstrom": 1.339, "dopants": {"Sr": {"effective_coordination_number": 5.3, "oxygen_bond_angstrom": 2.493, "share_of_its_oxygens_on_Si": 0.5, "share_of_its_oxygens_on_Hf": 0.57}, "Te": {"effective_coordination_number": 3.32, "oxygen_bond_angstrom": 1.94, "share_of_its_oxygens_on_Si": 0.62, "share_of_its_oxygens_on_Hf": 0.38}}, "Si_O_Si_bridges": 42, "oxygens_on_one_Si": 13, "O_O_bonds": 0}, "structure_from_the_learned_potentials": {"cell_angstrom": [10.5, 10.5, 29.0], "elements": "O Si Si O O Si Si O O Si O O O O O O Si Si O O O O O Si O O O O O Si O O Si Si Si O O O O O Si O Si O O Si O Si O O O O O O Si Si Si O Si O Si O O O O O Si Si Si O O O O O Hf O O O O O Hf O Hf O Hf O O O O Hf O O O O O Hf O Hf Hf O Hf O O Hf Hf O O O O Hf O O Hf O O Hf Hf O Hf Hf O Hf Hf O O O Hf O O O O Hf O Hf O O Hf Hf O O O O O O O Sr O Sr Sr O O O O Sr Sr O Te Sr O O O Te", "tags": "100010010110110111110011000011111010011100101100100110011100101100100111222212212121221211222221122221211212112212211212111111212112211222111111111111111111111111", "positions_angstrom": [[1.538, 5.334, 9.804], [0.858, 0.258, 6.436], [0.683, 7.931, 6.088], [0.767, 7.976, 7.718], [8.855, 3.424, 13.468], [5.648, 7.048, 6.342], [1.409, 3.101, 6.501], [4.581, 5.76, 12.651], [6.904, 7.275, 5.29], [1.621, 2.681, 12.238], [0.121, 9.402, 12.209], [8.52, 2.298, 7.963], [5.367, 0.062, 11.553], [6.484, 4.001, 12.462], [2.857, 6.079, 7.808], [0.827, 1.358, 12.859], [5.597, 4.808, 13.622], [4.443, 9.78, 12.795], [8.921, 7.78, 11.031], [1.941, 8.143, 9.695], [10.346, 3.455, 6.243], [1.143, 9.414, 5.554], [1.289, 3.952, 13.148], [9.445, 9.288, 11.096], [4.306, 6.373, 5.686], [8.108, 4.556, 6.742], [7.948, 8.412, 7.375], [8.141, 2.042, 5.49], [8.106, 10.213, 11.3], [7.738, 2.637, 9.363], [8.533, 5.401, 11.682], [2.355, 4.441, 16.426], [4.846, 6.906, 11.45], [8.178, 8.204, 5.754], [6.672, 10.458, 10.575], [1.36, 10.481, 7.959], [1.685, 6.778, 5.56], [1.267, 2.858, 10.666], [6.423, 9.37, 9.398], [3.24, 1.478, 19.566], [8.206, 0.493, 6.044], [6.148, 6.028, 7.491], [8.152, 3.893, 12.176], [6.993, 0.261, 7.139], [4.652, 3.674, 14.385], [1.105, 10.286, 13.199], [1.627, 2.932, 8.088], [8.802, 3.104, 6.567], [10.14, 9.655, 9.679], [5.395, 8.51, 7.072], [6.852, 3.969, 8.993], [8.407, 2.967, 10.802], [3.87, 6.508, 10.226], [9.749, 0.4, 6.558], [2.838, 5.842, 6.214], [2.043, 3.714, 9.49], [7.977, 6.525, 10.681], [6.408, 6.864, 11.014], [6.639, 9.308, 7.807], [1.596, 1.596, 5.868], [1.252, 5.594, 16.469], [2.412, 4.269, 5.928], [2.728, 9.91, 13.075], [6.725, 1.403, 9.776], [9.667, 7.594, 5.564], [8.064, 9.692, 5.049], [2.51, 6.587, 9.321], [0.899, 9.18, 8.809], [7.376, 5.182, 8.059], [8.204, 6.105, 9.119], [10.203, 4.966, 16.445], [3.6, 3.684, 9.598], [4.606, 6.519, 22.14], [4.276, 8.268, 23.951], [3.128, 10.019, 23.525], [7.085, 4.769, 23.904], [6.038, 4.807, 20.301], [9.529, 8.272, 23.948], [7.128, 10.022, 21.945], [3.187, 2.307, 12.478], [0.464, 1.269, 22.418], [1.527, 6.665, 15.274], [5.721, 4.768, 22.426], [4.31, 1.742, 16.414], [3.131, 3.018, 23.522], [1.833, 4.774, 23.901], [5.884, 2.892, 18.281], [7.134, 6.513, 21.943], [3.43, 7.02, 17.969], [7.39, 10.065, 19.837], [4.604, 3.019, 22.132], [4.602, 10.022, 22.14], [9.855, 6.522, 22.135], [1.832, 1.269, 23.891], [9.528, 4.774, 23.951], [2.188, 10.055, 19.791], [3.544, 9.889, 18.138], [8.384, 6.519, 23.528], [5.719, 1.271, 22.429], [9.526, 1.265, 23.946], [8.382, 3.02, 23.533], [8.467, 1.275, 20.011], [1.878, 3.023, 21.938], [2.078, 3.134, 19.885], [4.795, 8.288, 18.71], [7.134, 3.02, 21.946], [8.875, 6.484, 18.377], [9.854, 3.023, 22.143], [0.769, 1.218, 20.296], [9.966, 1.355, 18.596], [9.848, 10.019, 22.13], [7.087, 8.269, 23.896], [9.304, 9.998, 15.946], [1.878, 10.016, 21.938], [1.883, 6.519, 21.938], [7.225, 3.085, 19.788], [7.307, 6.458, 19.827], [4.273, 1.274, 23.95], [2.27, 6.52, 19.709], [3.13, 6.518, 23.526], [8.726, 3.056, 18.263], [4.853, 1.178, 18.384], [9.922, 4.683, 18.646], [3.316, 8.289, 20.163], [0.731, 4.849, 20.28], [0.765, 3.021, 18.409], [0.469, 4.773, 22.424], [1.005, 6.317, 18.039], [1.835, 8.271, 23.895], [7.762, 0.534, 14.816], [0.778, 8.132, 20.183], [8.382, 10.018, 23.527], [7.085, 1.273, 23.906], [9.915, 8.28, 18.644], [5.99, 8.275, 20.342], [4.275, 4.765, 23.945], [0.468, 8.273, 22.42], [5.717, 8.27, 22.426], [8.495, 4.736, 20.09], [5.921, 1.198, 20.262], [10.047, 8.271, 16.592], [6.064, 10.004, 18.269], [8.465, 8.33, 20.048], [3.216, 4.712, 19.535], [4.732, 0.784, 13.898], [2.009, 8.742, 16.426], [4.247, 8.306, 11.972], [4.605, 4.865, 17.392], [10.446, 2.986, 15.048], [0.565, 9.965, 14.685], [8.783, 10.029, 18.108], [6.323, 5.58, 14.769], [6.162, 6.792, 18.162], [4.955, 2.695, 11.014], [1.923, 6.16, 12.991], [0.828, 9.954, 18.357], [6.245, 10.052, 15.344], [8.146, 6.441, 16.031], [10.056, 1.196, 16.566], [5.536, 9.042, 13.844], [7.538, 8.714, 15.737], [3.574, 2.127, 14.67]]}, "structure_after_r2SCAN": {"cell_angstrom": [10.5, 10.5, 29.0], "elements": "O Si Si O O Si Si O O Si O O O O O O Si Si O O O O O Si O O O O O Si O O Si Si Si O O O O O Si O Si O O Si O Si O O O O O O Si Si Si O Si O Si O O O O O Si Si Si O O O O O Hf O O O O O Hf O Hf O Hf O O O O Hf O O O O O Hf O Hf Hf O Hf O O Hf Hf O O O O Hf O O Hf O O Hf Hf O Hf Hf O Hf Hf O O O Hf O O O O Hf O Hf O O Hf Hf O O O O O O O Sr O Sr Sr O O O O Sr Sr O Te Sr O O O Te", "tags": "100010010110110111110011000011111010011100101100100110011100101100100111222212212121221211222221122221211212112212211212111111212112211222111111111111111111111111", "positions_angstrom": [[1.494, 5.316, 9.776], [0.858, 0.258, 6.436], [0.683, 7.931, 6.088], [0.767, 7.976, 7.718], [8.769, 3.722, 13.528], [5.648, 7.048, 6.342], [1.409, 3.101, 6.501], [4.61, 5.43, 12.562], [6.904, 7.275, 5.29], [1.627, 2.548, 12.21], [0.18, 9.327, 11.943], [8.52, 2.298, 7.963], [5.351, 0.092, 11.396], [6.587, 3.954, 12.204], [2.857, 6.079, 7.808], [0.927, 1.145, 12.756], [5.699, 4.519, 13.499], [4.56, 9.709, 12.605], [8.75, 7.875, 10.96], [1.926, 8.139, 9.682], [10.346, 3.455, 6.243], [1.143, 9.414, 5.554], [1.032, 3.754, 13.041], [9.411, 9.324, 10.974], [4.306, 6.373, 5.686], [8.108, 4.556, 6.742], [7.948, 8.412, 7.375], [8.141, 2.042, 5.49], [8.176, 10.357, 11.22], [7.787, 2.678, 9.377], [8.624, 5.477, 11.616], [3.245, 3.899, 15.808], [4.856, 6.708, 11.529], [8.178, 8.204, 5.754], [6.724, 10.518, 10.529], [1.36, 10.481, 7.959], [1.685, 6.778, 5.56], [1.339, 2.767, 10.614], [6.474, 9.387, 9.394], [4.174, 0.786, 19.147], [8.206, 0.493, 6.044], [6.148, 6.028, 7.491], [8.232, 3.968, 12.097], [6.993, 0.261, 7.139], [5.149, 3.064, 14.07], [1.435, 10.073, 12.733], [1.627, 2.932, 8.088], [8.802, 3.104, 6.567], [10.043, 9.632, 9.515], [5.395, 8.51, 7.072], [6.852, 3.969, 8.993], [8.576, 3.017, 10.758], [3.756, 6.521, 10.346], [9.749, 0.4, 6.558], [2.838, 5.842, 6.214], [2.053, 3.697, 9.478], [7.949, 6.542, 10.627], [6.356, 6.726, 10.918], [6.639, 9.308, 7.807], [1.596, 1.596, 5.868], [2.035, 5.008, 15.896], [2.412, 4.269, 5.928], [2.913, 9.965, 12.099], [6.761, 1.468, 9.768], [9.667, 7.594, 5.564], [8.064, 9.692, 5.049], [2.484, 6.578, 9.318], [0.899, 9.18, 8.809], [7.376, 5.182, 8.059], [8.225, 6.114, 9.076], [11.057, 4.3, 15.905], [3.61, 3.786, 9.57], [5.533, 5.866, 21.533], [5.203, 7.616, 23.344], [4.054, 9.366, 22.918], [8.012, 4.116, 23.298], [6.953, 4.153, 19.639], [10.456, 7.619, 23.341], [8.054, 9.37, 21.339], [3.192, 2.401, 12.514], [1.39, 0.616, 21.812], [2.321, 6.134, 14.8], [6.647, 4.116, 21.82], [4.67, 1.629, 16.366], [4.057, 2.366, 22.916], [2.759, 4.122, 23.294], [6.925, 2.164, 17.614], [8.06, 5.86, 21.337], [4.32, 6.388, 17.414], [8.304, 9.42, 19.236], [5.53, 2.366, 21.525], [5.529, 9.369, 21.534], [10.782, 5.87, 21.528], [2.758, 0.616, 23.284], [10.455, 4.122, 23.345], [3.096, 9.399, 19.2], [4.462, 9.29, 17.535], [9.31, 5.867, 22.921], [6.645, 0.619, 21.823], [10.453, 0.612, 23.34], [9.309, 2.368, 22.926], [9.393, 0.644, 19.403], [2.805, 2.37, 21.332], [3.014, 2.476, 19.298], [5.699, 7.663, 18.108], [8.06, 2.367, 21.34], [9.756, 5.821, 17.775], [10.781, 2.37, 21.536], [1.686, 0.552, 19.682], [10.909, 0.71, 18.01], [10.775, 9.367, 21.523], [8.014, 7.616, 23.29], [10.134, 9.372, 15.436], [2.805, 9.364, 21.331], [2.809, 5.866, 21.332], [8.177, 2.425, 19.178], [8.221, 5.812, 19.227], [5.199, 0.621, 23.344], [3.186, 5.888, 19.136], [4.057, 5.866, 22.919], [9.663, 2.414, 17.598], [5.726, 0.565, 17.88], [10.848, 4.044, 18.065], [4.243, 7.67, 19.583], [1.66, 4.191, 19.686], [1.711, 2.372, 17.813], [1.396, 4.121, 21.817], [1.888, 5.647, 17.472], [2.762, 7.618, 23.288], [8.7, 0.186, 14.381], [1.692, 7.46, 19.573], [9.308, 9.366, 22.92], [8.011, 0.621, 23.299], [10.821, 7.604, 18.038], [6.914, 7.628, 19.728], [5.202, 4.112, 23.339], [1.394, 7.62, 21.813], [6.643, 7.618, 21.82], [9.424, 4.072, 19.498], [6.847, 0.573, 19.668], [10.808, 7.604, 15.974], [6.965, 9.391, 17.673], [9.394, 7.687, 19.448], [4.126, 4.065, 18.964], [4.419, 0.068, 14.085], [2.948, 8.272, 15.753], [4.39, 8.035, 12.332], [5.57, 4.235, 16.974], [10.172, 2.379, 14.763], [1.321, 9.338, 14.152], [9.691, 9.392, 17.54], [6.398, 5.336, 14.638], [7.094, 6.183, 17.555], [4.887, 2.646, 10.984], [1.819, 5.86, 12.573], [1.743, 9.266, 17.741], [7.082, 9.774, 14.769], [8.67, 5.902, 15.471], [10.997, 0.548, 15.999], [6.389, 9.174, 13.15], [8.24, 8.31, 15.082], [3.684, 2.037, 14.826]]}, "run_times": ["melt and quench of 2 cells with the learned potential PET-MAD, 64 runs (162 atoms): 2,706 to 5,179 s each on 4 vCPUs (AMD EPYC, Intel Xeon).", "r²SCAN relaxation, 128 runs (162 atoms): 121 to 1,333 s each on 16 vCPUs (AMD EPYC, Intel Xeon).", "HSE06 single point, 4 runs (162 atoms): 609 to 1,243 s each on 16 vCPUs (AMD EPYC, Intel Xeon)."]}